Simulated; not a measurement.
{"step": "CCC* → C2* + C*", "face": "IrAl(110)", "about": "Part of a survey of atoms and small clusters of C, B, Si and P, some with N or O, which a precursor or co-reactant might leave in the thermal atomic layer deposition of IrAl on itself. The slab was cut from the crystal at rev-vdW-DF2's lattice (a = 3.006 Å), and is 6.5 Å thick, with its lowest 50% of atoms held and Al and Ir outermost. In rev-vdW-DF2 it had the lowest surface energy, by only 1 to 3%, of 8 endings of 5 low-index faces that aren't polar, each in its smallest cell, at chemical potentials midway between those of the film's equilibria with its two neighbouring solids. In rev-vdW-DF2's tests of this slab with Cl, CO and an adatom, a finer k-mesh than the energies' moved an energy of adsorption by up to 0.04 eV (2.2%), a wider cell (where the site was the same) by 0.02 eV (1.0%), and more held layers by 0.08 eV (4.1%), where the percentages are of those energies' mean size.", "method": "Plane-wave PAW DFT in our DFT code. rev-vdW-DF2 made the structures and vibrations, from starts that learned potentials proposed, and r²SCAN+rVV10, optB88-vdW and RPBE are single points on those structures. optB88-vdW is close kin to rev-vdW-DF2, so their agreement shows little, and RPBE has no dispersion, so it binds large fragments too weakly. A star marks what is adsorbed. Each fragment is alone in its cell on a clean face, where a film that grows is crowded and rough. Energies are electronic, with no zero-point energy unless they say so. The slab is Al32Ir32, with its lowest 32 atoms held, in a cell of 1.02 nm² by 22.5 Å, with a dipole correction. Its k-mesh is 2×2 shifted for structures and 3×3 for energies, which are extrapolated from a Gaussian smearing of 0.2 eV. Each energy had a search for lower electronic states. rev-vdW-DF2's also tested for a magnet, and the other methods have spin only where it found one. Wavenumbers are with the slab held still, so by the reduced mass the stretch of a bond to one of its atoms is too low, by up to about half where that atom is much the lighter. Reactants and products are each at their lowest found, and apart, from runs that aren't among those timed here. Atoms count as bonded within 1.22 times the sum of their covalent radii plus 0.1 Å, and hollows of different stacking aren't told apart.", "search": "The learned potential PET-MAD began 18 scans and 40 guesses with the bonds half made, and refined the lowest, which it also tried at 24 other places. Another learned potential climbed from 32 copies of the lowest tops. DFT tried 1 of the lowest paths, and a lower one may exist. Moves between sites and conformers are taken to be faster than the step. One calculator jumped between all these structures, which is the likely cause of any warning on its trajectory's energy.", "known_errors": ["Against 15 barriers of small molecules on Ru, Rh, Ir and NiAl, derived from measurements (three are those of functionals that match molecular beams, one of them RPBE), the mean absolute error was 0.41 eV (46% of the mean size) in rev-vdW-DF2, 0.50 (55%) in r²SCAN+rVV10, 0.35 (39%) in optB88-vdW and 0.16 (18%) in RPBE. On average rev-vdW-DF2 put the 7 from the gas 0.56 eV (77%) too low, the 5 splittings on the surface 0.29 eV (31%) too low and the 3 recombinations 0.28 eV (22%) too high. In rev-vdW-DF2, 29 differences between them of over 0.2 eV (0.87 on average) were 58% off, and 86% had the right sign. So rev-vdW-DF2 missed our pass mark (0.2 eV and 25%, with differences under 50% off and 85% right in sign). RPBE met it. Trends between faces are barely tested. No measured case had a halogen, a precursor or a large ligand, or was on Mo or a silicide.", "No measured case had B, Si, P, a bare cluster or a C–C scission, and the error in an energy of formation grows with each atom.", "A random 162 steps were searched again on PET-MAD alone, about three times as hard and from another seed. In rev-vdW-DF2 its top was over 0.1 eV lower (about 14% of a typical barrier) in 24, and that much higher in 11. Only 10 of the lower ones were converged saddles that lead to the products, and those were at most 0.5 eV lower.", "As a test of the program alone, VASP made r²SCAN+rVV10 single points on the same structures for 1099 steps of smaller fragments without spin. Its barriers differed from our DFT code's by a mean 0.004 eV (0.6% of their mean size), and by at most 0.03."], "outcome": "The top is a saddle that was converged on DFT's forces, with a negative curvature along its mode. DFT relaxations from its two sides gave the structures before and after it. Those could stop at 0.05 eV/Å, so either may be a shelf and no true minimum.", "top_above_the_reactants_eV": {"rev-vdW-DF2": 1.28, "r²SCAN+rVV10": 1.25, "optB88-vdW": 1.37, "RPBE": 1.4, "range": "0.15 eV, 11% of their mean size (0.12 eV without RPBE)"}, "reaction_energy_eV": {"rev-vdW-DF2": -0.2, "r²SCAN+rVV10": -0.34, "optB88-vdW": -0.2, "RPBE": 0.13, "range": "0.47 eV, 216% of their mean size (0.14 eV without RPBE)", "signs": "differ, but only by RPBE's"}, "rates": {"about": "By transition-state theory, at kT/h over the highest in free energy of the top and the two sides, with no tunnelling, diffusion or count of equivalent paths. Where two fragments meet, a constant is per site, and is to be multiplied by both coverages. The adsorbate's atoms vibrate harmonically on a rigid slab, with imaginary modes and those under 50 cm⁻¹ raised to that, which understates the entropy of what is loosely bound.", "°C": [200, 300, 400], "forward": {"rev-vdW-DF2_zero_point_change_to_the_top_eV": -0.07, "rev-vdW-DF2_prefactor_over_the_top_at_300_°C_per_s": "3.1e+12", "log10_rate_constant_per_s": {"rev-vdW-DF2": [-0.5, 1.8, 3.5], "r²SCAN+rVV10": [-0.2, 2.1, 3.7], "optB88-vdW": [-1.4, 1.0, 2.8], "RPBE": [-1.7, 0.8, 2.6], "range": [1.5, 1.3, 1.1], "range_without_RPBE": [1.2, 1.1, 0.9]}}, "backward": {"rev-vdW-DF2_zero_point_change_to_the_top_eV": -0.05, "rev-vdW-DF2_prefactor_over_the_top_at_300_°C_per_s": "1.1e+13", "log10_rate_constant_per_s": {"rev-vdW-DF2": [-2.2, 0.5, 2.4], "r²SCAN+rVV10": [-3.4, -0.5, 1.6], "optB88-vdW": [-3.2, -0.3, 1.7], "RPBE": [0.0, 2.4, 4.0], "range": [3.4, 2.9, 2.4], "range_without_RPBE": [1.2, 1.0, 0.8]}}}, "in_rev-vdW-DF2": {"apart": {"CCC*": "C to 1 Ir (×2)", "C*": "C to 2 Al and 2 Ir", "C2*": "C to 2 Al and 1 Ir (×2)"}, "along_the_path": {"before": {"eV_against_the_top_on_the_structures_mesh": -1.28, "parting_C2–C3_Å": 1.38, "bonded": "C to 1 Al and 1 Ir; C to 1 Al; C to 1 Al and 2 Ir"}, "top": {"eV_against_the_top_on_the_structures_mesh": 0.0, "parting_C2–C3_Å": 1.97, "bonded": "C to 2 Al and 1 Ir (×2); C to 2 Ir"}, "after": {"eV_against_the_top_on_the_structures_mesh": -0.75, "parting_C2–C3_Å": 2.9, "bonded": "C to 2 Al and 1 Ir (×2); C to 1 Al and 2 Ir"}}, "at_the_top": {"bonds_to_the_slab_Å": {"C1–Ir(s)": [2.01], "C1–Al(s)": [2.12, 2.21], "C2–Ir(s)": [2.08], "C2–Al(s)": [2.23, 2.32], "C3–Ir(s)": [1.9, 2.02]}, "own_bonds_Å": {"C1–C2": 1.3}, "bader_charge_e": -1.7, "bader_charges_e": {"C1": -0.71, "C2": -0.53, "C3": -0.45}, "work_function_eV": {"clean": 5.22, "with_it": 5.26}, "d_band_centre_of_the_bonded_atoms_when_clean_eV": -1.69, "largest_move_of_a_slab_atom_Å": 0.28, "wavenumbers_cm-1": "450i 239 364 390 432 466 483 546 1557", "structure_Å": "C1 0.00 0.00 1.13; C2 1.02 -0.80 1.24; C3 1.32 -2.75 1.17; Al(s) 1.53 1.04 -0.07; Al(s) -0.52 -1.59 -0.17; Ir(s) -1.22 0.95 -0.15; Ir(s) 2.39 -1.60 -0.10; Ir(s) 0.61 -3.93 -0.13"}}, "run_times": ["a search for a fragment's poses with the learned potential PET-MAD (67 atoms): 290 s on 16 vCPUs (AMD EPYC).", "a search for a step's saddles with the learned potential PET-MAD (67 atoms): 783 s on 16 vCPUs (Intel Xeon).", "rev-vdW-DF2 search for a saddle and its ends in our DFT code, with the learned potential PET-MAD choosing the steps (67 atoms): 354 s on 16 vCPUs (Intel Xeon).", "rev-vdW-DF2 relaxation of a slab in our DFT code (64 atoms): 18 s on 16 vCPUs (AMD EPYC).", "rev-vdW-DF2 single point on a slab in our DFT code, with a search for lower electronic states, 3 runs (64 to 67 atoms): 18 to 220 s each on 16 vCPUs (AMD EPYC, Intel Xeon).", "r²SCAN+rVV10 single point on a slab in our DFT code, with a search for lower electronic states, 2 runs (64 to 67 atoms): 66 to 67 s each on 16 vCPUs (AMD EPYC).", "optB88-vdW single point on a slab in our DFT code, with a search for lower electronic states, 2 runs (64 to 67 atoms): 24 to 44 s each on 16 vCPUs (AMD EPYC, Intel Xeon).", "RPBE single point on a slab in our DFT code, with a search for lower electronic states, 2 runs (64 to 67 atoms): 18 to 35 s each on 16 vCPUs (AMD EPYC).", "searches for saddles and their ends with a learned potential, and not DFT (67 atoms): 13 s on one shared H100.", "rev-vdW-DF2 force constants of an adsorbate by finite differences in our DFT code (67 atoms): 178 s on 16 vCPUs (AMD EPYC)."]}